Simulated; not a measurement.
{"formula": "Al2Si4O11", "space_group": "P-1", "property": "core-level shift in X-ray photoemission", "of": {"line": "Si 2p", "reference": "silicon, in space group 227"}, "method": {"name": "r²SCAN without spin–orbit coupling, with a core electron taken out of one atom in a supercell of 68 atoms, and the valence electrons relaxed (ΔSCF). Our own script subtracts the reference crystal's result", "program": "VASP 6.6.1, with our DFT code and pydefect 0.10.1 for a charged supercell's images", "known_error": "In our tests on 16 lines of oxides with a gap, 11 shifts were 0.4 to 1.5 eV above the measured ones, by 1.1 on average, and the others, which were Ti's and those of the narrow-gap Bi₂O₂Se, were up to 0.8 below them."}, "notes": ["The hole leaves the supercell charged. The screening part includes a correction of +0.92 eV for its periodic images, with the electrons' permittivity of 2.3 to 2.4 that our DFT code gives in r²SCAN.", "Where Si is bonded to oxygen or fluorine, as here, its line is less sure than usual. In our tests on oxides, a second code's shifts differed from VASP's by 0.3 to 0.5 eV.", "Counted from the valence band's top, as the known error's measurements of such crystals are too, a shift tells as much of that top as of the atom's charge. Counted from the Fermi level, as most spectra are, the line would lie higher by up to that top's real distance from the conduction band. The top is r²SCAN's, whose error differs between kinds of state, so a small shift between two crystals with unlike tops may be the functional's.", "The reference is counted from its valence band's top, so the shift is higher than it would be from its Fermi level, by up to its gap. The reference's hole is corrected for its periodic images, and that is subtracted with it.", "The sites of Si are numbered as the structure lists them, and a value without a site is the mean over its atoms.", "A positive shift is a higher binding energy than the reference's. The initial-state part is from the level's depth in the ground state, and the screening part is positive where the hole is screened less well than in the reference. Satellites, vibrations and surfaces are left out.", "The level's depth is from the crystal's own cell, and the screening part from two runs of the supercell with the same settings, with the hole and without. There the hole's atom is a species of its own, and the others may have softer PAW files.", "The reference was calculated at its measured structure.", "The remaining notes are on the crystal's structure and ground state.", "The gap in r²SCAN+rVV10 is typically 20 to 30% too narrow, by our tests."], "structure": {"cell": {"a": 5.181, "b": 5.188, "c": 9.363, "alpha": 85.86, "beta": 79.26, "gamma": 61.36}, "sites": [["Al", "2i", 0.1879, 0.1873, -0.0002], ["Si", "2i", 0.2325, 0.5103, 0.7021], ["Si", "2i", 0.4128, 0.137, 0.2993], ["O", "1a", 0, 0, 0], ["O", "2i", 0.0612, 0.2811, 0.3687], ["O", "2i", 0.1163, 0.4895, 0.8749], ["O", "2i", 0.3998, 0.1813, 0.6319], ["O", "2i", 0.4612, 0.6431, 0.6755], ["O", "2i", 0.449, 0.0757, 0.1259]], "relaxed_in": "r²SCAN+rVV10", "starting_structure": "a measured one from the Crystallography Open Database"}, "values": {"binding_energy_from_the_valence_band_top_eV": 101.34, "binding_energy_shift_eV": 2.55, "initial_state_part_eV": -0.17, "screening_part_eV": 2.72, "binding_energy_from_the_valence_band_top_by_site_eV": {"Si1": 101.33, "Si2": 101.36}, "binding_energy_shift_by_site_eV": {"Si1": 2.54, "Si2": 2.57}, "initial_state_part_by_site_eV": {"Si1": -0.18, "Si2": -0.15}, "screening_part_by_site_eV": {"Si1": 2.72, "Si2": 2.72}, "counted_from": "the valence band's top", "reference_counted_from": "the valence band's top"}, "ground_state": {"method": "r²SCAN+rVV10", "program": "our DFT code", "energy_above_hull_meV_per_atom": 55, "magnetic_order": "none"}, "run_times": {"this_property": ["Our DFT code, r²SCAN DFPT permittivity and Born charges with their ground state (17 atoms, 60 k-points): 35 s on 16 vCPUs (AMD EPYC).", "Our DFT code, r²SCAN DFPT permittivity and Born charges with their ground state (2 atoms, 9×9×9 k-mesh, 10×10×10 k-mesh for the field's response in a reduced basis): 9 s on 4 vCPUs (Intel Xeon).", "pydefect, image-charge correction, 2 runs: 2 s each on 4 vCPUs (AMD EPYC).", "Its runs, timed or not, include those on its reference."]}}